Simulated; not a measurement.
{"formula": "InGaAlSb3", "space_group": "Imm2", "property": "point defect", "of": {"defect": "Ga on Al's site"}, "method": {"name": "r²SCAN+rVV10 supercell at one k-point, searched from several starting structures in PBEsol, corrected for its size, and set against HSE06's band edges", "program": "VASP 6.6.1, with our DFT code for the band edges and the permittivity, and pydefect 0.10.1 for the correction"}, "notes": ["Charges from +2 to −2 were calculated, in a supercell of 54 atoms whose images lie 13.3 Å apart. There, at one mean-value k-point, away from Γ, VASP relaxed 15 defect structures with PBEsol, and then, with r²SCAN+rVV10, the best at each charge that the defect held. A relaxation stops, often at its first step in the second functional, once it is predicted to gain under 4 meV more in the first or 8 meV in the second, and that gain is counted. One that runs out of steps may have up to 50 meV left. The size correction (after Kumagai and Oba) uses a static permittivity of 14.6 to 14.9 by axis.", "An electron that might trap itself beside it wasn't sought. Only the nearest neighbours are listed, so longer bonds may be left out.", "The remaining notes are on the crystal's structure and ground state.", "Without spin–orbit coupling, a narrow gap in r²SCAN+rVV10 of a compound of Sb, Te, Hg or Tl can be too wide as well as too narrow.", "With spin–orbit coupling a gap in r²SCAN+rVV10 is usually too narrow, so it needn't be nearer the real one than the gap without."], "values": {"host_band_gap_eV": 0.95, "stable_charges": [0], "transition_levels": [], "formation_energy_with_fermi_level_at_valence_band_top_eV": {"0": 0.0}, "formation_energy_with_fermi_level_in_mid_gap_eV": 0.0, "growth_for_these_energies": {"favours_the_defect": "most", "chemical_potentials_from_elements_at_0_K_eV": {"Ga": -0.41, "Al": -0.48}, "in_equilibrium_with": ["the phases into which the crystal would decompose, in its place", "solid GaSb from the Materials Project", "solid InAlSb₂ from Alexandria", "solid InSb from the Materials Project"]}}, "structure": {"cell": {"a": 4.417, "b": 4.424, "c": 18.834}, "sites": [["In", "2a", 0, 0, 0], ["Ga", "2a", 0, 0, 0.3305], ["Al", "2a", 0, 0, 0.6705], ["Sb", "2b", 0, 0.5, 0.2509], ["Sb", "2b", 0, 0.5, 0.5911], ["Sb", "2b", 0, 0.5, 0.9095]], "relaxed_in": "r²SCAN+rVV10", "starting_structure": "a calculated one from the Materials Project"}, "ground_state": {"method": "r²SCAN+rVV10", "program": "our DFT code", "energy_above_hull_meV_per_atom": 13, "magnetic_order": "none"}, "notes_on_the_results": {"notes": ["Aligned by the mean electrostatic potential, HSE06's valence-band top lies 0.16 eV below r²SCAN+rVV10's, and its conduction-band bottom 0.17 eV above r²SCAN+rVV10's, whose gap is 0.62 eV with the supercell's settings. These values leave out spin–orbit coupling, which narrows the ground state's gap by 0.20 eV. Unless it is said below, a deep level stays put while those edges move, so its depth changes by that edge's shift.", "The defect is neutral at every Fermi level, with no level in the gap.", "At a charge of 0, it has 4 Sb at 2.66 Å, where Al had 4 Sb at 2.67 Å.", "These energies put the crystal 13 meV per atom above its competing phases of other formulas, which is within the functional's error, so it is taken as level with them, which narrows the chemical potentials' range or fixes them."], "on_the_method": {"known_error": "This sort of defect wasn't checked systematically, but donors' levels deeper than 0.1 eV were 0.4 eV from measured ones on average, and anion vacancies' 0.6 eV; formation energies were 0.5 eV off for Schottky and Frenkel pairs, nearly all in halides, and a like calculation of neutral oxygen vacancies was 0.8 eV off."}}, "run_times": {"this_property": ["Our DFT code, r²SCAN single point, 2 runs (6 atoms): 11 s (48 k-points) and 31 s (200 k-points) on 4 vCPUs (AMD EPYC).", "Our DFT code, r²SCAN single point with band energies, 2 runs (6 atoms, 147 k-points): 13 s (bands at 4 k-points) and 29 s (bands at 110 k-points) on 4 vCPUs (AMD EPYC).", "Our DFT code, HSE06 single point with band energies (6 atoms, 72 k-points, bands at 2 k-points): 49 s on 16 vCPUs (AMD EPYC).", "Our DFT code, r²SCAN single point with band energies (6 atoms, 147 k-points, bands at 4 k-points): 10 s on 4 vCPUs (AMD EPYC).", "Our DFT code, r²SCAN DFPT Γ-point phonons, permittivity and Born charges with their ground state (6 atoms, 200 k-points, further k-points of its own for the field's response): 73 s on 16 vCPUs (AMD EPYC).", "pydefect, finite-size charge corrections, 12 runs: 2 to 3 s each on 4 vCPUs (AMD EPYC), summing to 25 s.", "Its runs, timed or not, include those on the perfect crystal, and any on an element, but not those behind its hull of competing phases."]}}